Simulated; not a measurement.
{"formula": "SrZn2AlGe", "space_group": "Imm2", "property": "plasma frequency and Fermi velocity", "method": {"name": "r²SCAN", "program": "The DFT code and BoltzTraP2 26.3.1", "known_error": "In our tests on 28 metals, its plasma frequencies missed the measured ones by 13% in the median and were mostly too high, most of all in the magnets Fe and FeSn, at 1.7 and 2.6 times the measured."}, "notes": ["BoltzTraP2 interpolated the bands from 331 irreducible k-points. The sums over the Fermi surface are at 300 K, without spin–orbit coupling. The plasma frequency is Drude's, unscreened. All electrons are taken to have one mean free path λ, which isn't calculated. Correlations that make electrons heavier are left out."], "values": {"plasma_frequency_eV": 4.65, "rms_fermi_velocity_1e5_m_per_s": 8.57, "resistivity_times_mean_free_path_1e-16_ohm_m2": 20.7, "lowest_plasma_frequency_eV": 2.63, "highest_plasma_frequency_eV": 5.46, "resistivity_times_mean_free_path_along_best_axis_1e-16_ohm_m2": 15.5, "resistivity_times_mean_free_path_along_worst_axis_1e-16_ohm_m2": 55.4}, "structure": {"cell": {"a": 4.198, "b": 4.29, "c": 11.145}, "sites": [["Sr", "2a", 0, 0, 0], ["Zn", "2a", 0, 0, 0.3808], ["Zn", "2b", 0, 0.5, 0.7517], ["Al", "2b", 0, 0.5, 0.2513], ["Ge", "2a", 0, 0, 0.61]], "relaxed_in": "r²SCAN", "starting_structure": "a calculated one from the Alexandria database"}, "ground_state": {"method": "r²SCAN", "program": "dft", "energy_above_hull_meV_per_atom": 11, "magnetic_order": "none"}, "notes_on_the_results": {"notes": ["The plasma frequency is 5.46 eV along a, 5.32 along b and 2.63 along c, with a root mean square of 4.65. On their own k-mesh, these sums have 0.23 states per eV and atom at the Fermi level.", "The resistivity times λ is 15.5 × 10⁻¹⁶ Ω m² along a, 16.0 along b and 55.4 along c, with a harmonic mean of 20.7."]}, "run_times": {"this_property": ["r²SCAN single point with band energies, 3 runs (5 atoms, 480 k-points): from 28 s (bands at 152 k-points) to 48 s (bands at 320 k-points) on 4 vCPUs (AMD EPYC), summing to 2.0 min.", "BoltzTraP2, band interpolation and Boltzmann transport, 2 runs (5 atoms): 6 s (2 bands, 152 irreducible k-points) and 7 s (3 bands, 331 irreducible k-points) on 4 vCPUs (Intel Xeon).", "Together these used 8.8 vCPU-minutes."]}}